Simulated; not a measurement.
{"material": "amorphous In₇₀Ga₃₀ oxide", "nominal_atomic_percent": {"Ga": 12.0, "In": 28.0, "O": 60.0}, "how_its_cells_were_made": "The learned potential PET-MAD-S 1.6 cooled 6 melts of about 100 atoms (starting temperature 3200 to 3800 K) at 73 to 210 K/ps, with its pressure corrected to DFT's, to 45% of their starting temperature, and then to 300 K in a few ps. VASP, in r²SCAN+rVV10 without spin, then relaxed each glass's atoms and volume at 0 K. Springs kept the hot anions from pairing. So fast a quench leaves more disorder than a real glass has, and the composition may really crystallise or unmix.", "cell": "Number 4 of 6. One cell's values scatter about the glass's.", "atoms_in_the_cell": {"Ga": 12, "In": 28, "O": 60}, "structure": {"method": "A learned potential's quench, last relaxed in r²SCAN+rVV10 by our DFT code.", "cubic_cell_side_angstrom": 10.875, "positions_angstrom": {"Ga": [[6.06, 1.51, 8.78], [6.54, 0.66, 4.58], [5.11, 2.83, 6.4], [2.77, 10.15, 1.23], [3.97, 7.62, 2.83], [10.62, 4.14, 9.08], [4.33, 1.77, 0.38], [0.3, 1.34, 2.21], [1.72, 8.52, 9.53], [1.21, 0.66, 10.01], [1.56, 3.32, 0.26], [10.27, 5.44, 6.22]], "In": [[1.02, 2.23, 6.79], [1.96, 6.32, 0.89], [7.94, 2.56, 2.61], [3.44, 2.02, 3.76], [9.99, 9.64, 0.87], [3.36, 4.26, 8.74], [6.39, 5.73, 6.84], [4.99, 4.55, 1.99], [5.25, 8.57, 5.6], [6.84, 9.49, 9.14], [3.26, 5.41, 5.27], [0.02, 7.6, 3.72], [10.26, 10.29, 7.81], [6.21, 10.06, 1.51], [9.45, 10.86, 4.23], [7.92, 5.55, 4.03], [9.53, 5.19, 1.23], [8.24, 8.32, 6.04], [9.77, 7.29, 9.26], [8.63, 2.79, 6.61], [7.05, 4.39, 10.0], [2.04, 10.43, 4.58], [3.41, 0.01, 7.49], [9.06, 1.72, 10.37], [4.46, 7.26, 8.9], [0.58, 4.19, 3.75], [1.87, 7.61, 6.68], [7.0, 7.25, 0.86]], "O": [[6.91, 9.86, 5.21], [0.45, 8.38, 8.12], [7.89, 9.25, 0.51], [1.34, 3.72, 8.21], [1.12, 5.98, 5.41], [0.25, 4.9, 10.76], [4.54, 10.84, 0.66], [6.68, 2.44, 7.3], [3.23, 5.99, 7.38], [2.38, 10.03, 10.25], [8.25, 3.41, 0.64], [5.09, 4.52, 5.73], [5.15, 1.74, 4.94], [3.87, 10.04, 5.63], [10.59, 3.66, 5.71], [9.51, 6.79, 5.12], [0.18, 2.34, 10.23], [6.73, 0.73, 2.73], [10.24, 10.73, 9.88], [3.97, 2.46, 7.78], [3.03, 0.17, 2.9], [9.37, 1.1, 1.74], [8.85, 3.43, 8.87], [5.54, 5.19, 8.67], [6.62, 4.1, 3.23], [9.99, 1.37, 7.15], [5.97, 7.83, 7.47], [3.85, 7.33, 4.68], [0.38, 0.94, 4.0], [5.71, 8.22, 10.29], [5.6, 2.61, 10.19], [10.3, 5.71, 8.02], [5.65, 8.25, 2.41], [5.32, 10.78, 8.29], [2.68, 7.04, 10.0], [1.11, 2.97, 2.05], [8.41, 6.16, 10.37], [2.47, 1.31, 5.69], [9.73, 9.7, 5.88], [3.5, 5.88, 2.42], [2.63, 1.84, 10.57], [2.95, 4.49, 10.83], [0.17, 8.0, 10.81], [2.52, 3.77, 4.35], [7.51, 0.61, 9.55], [0.94, 0.01, 1.15], [4.33, 2.64, 1.98], [1.25, 8.64, 4.99], [8.18, 1.63, 4.72], [5.94, 5.5, 0.52], [6.8, 7.02, 5.15], [8.42, 6.62, 2.29], [9.9, 9.26, 2.93], [9.43, 4.11, 3.14], [1.44, 0.46, 8.1], [3.09, 8.73, 7.98], [8.17, 4.8, 6.15], [0.51, 6.01, 2.45], [2.58, 8.41, 1.92], [8.57, 8.71, 8.17]]}}, "density": {"method": "The volume that VASP's r²SCAN+rVV10 gave after the learned potential's quench.", "known_error": "It was 4% from the measured density (root mean square) in 45 oxide glasses and dense films.", "g_per_cm3": 6.47}, "thermal_conductivity": {"method": "Calculated by the harmonic theory of Allen and Feldman, in r²SCAN+rVV10 without spin, by our plane-wave PAW DFT code. That relaxed the cell's atoms again at its volume, to 0.003 eV/Å, and found its force constants by perturbation theory, at 500 eV and Γ. They were interpolated to 4×4×4 wavevectors, with the long-ranged forces of the Born charges. A mode's diffusivity sums its couplings to the others by the heat flux, and we gave that sum's delta function a Gaussian's standard deviation of 0.98 meV, which is four spacings of the lower half of the modes. The modes have Bose–Einstein statistics, and the structure is frozen at every temperature. Anharmonicity, the long free paths of sound waves, any electrons' heat and a film's interfaces are left out.", "known_error": "It usually reads low, and it failed its check on films. For about 55 bulk oxide glasses at room temperature, it gave a median 0.8 of the measured value, and 0.65 to 1.1 for eight in ten. About a quarter of those were measured as diffusivities, which we multiplied by our own heat capacities. For 19 oxide and nitride films the median was 0.8 too, but that range was 0.5 to 1.6, and it predicted the changes between one laboratory's films no better than assuming none. In–Zn and In–Ga–Zn oxides read 0.45 to 0.75, and no oxide of Hf or Zr could be checked. Other temperatures are nearly unchecked, and the cold values can be much lower still, as Si₃N₄'s was at 100 K.", "at_300_k_w_per_m_k": 0.801, "along_x_y_and_z_at_300_k_w_per_m_k": [0.782, 0.838, 0.782], "by_temperature_w_per_m_k": {"100 K": 0.47, "150 K": 0.606, "200 K": 0.697, "250 K": 0.758, "300 K": 0.801, "400 K": 0.852, "500 K": 0.88, "600 K": 0.896}}, "dielectric_response": {"method": "Perturbation theory in r²SCAN+rVV10 by our DFT code, on a shifted 2×2×2 mesh, with the ions' part from the harmonic modes at Γ. One soft mode can dominate that part in a cell.", "known_error": "These weren't themselves checked against measurements. In 356 oxide cells both constants were a median 2% above those of a method in VASP, whose static constant erred by about 25% against measured oxides. That one was 1.6 to 1.8 times too high for five of nine films with much La or Zr, and only 0.4 to 0.6 of the four highest measured constants, those of Nb₂O₅, SrTa₂O₆, LaLuO₃ and a bismuth borate.", "electronic_dielectric_constant": 4.31, "static_dielectric_constant": 17.8, "mean_born_charges_e": {"Ga": 2.93, "In": 3.28, "O": -2.12}}, "notes_on_the_results": {"remarks": ["1 of the 6 melts showed Bragg peaks at first, and ended amorphous only when cooled again, faster."]}, "run_times": ["r²SCAN+rVV10 relaxation, perturbation theory with a field and Allen–Feldman sums in our DFT code (100 atoms): 657 s on 16 vCPUs (AMD EPYC)."]}